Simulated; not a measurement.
{"formula": "Ca2Mg3Zn", "space_group": "R-3m", "property": "relaxed structure and formation energy", "method": {"name": "r²SCAN", "program": "dft", "known_error": "On alloys and other crystals with few anions or none in our tests, it missed measured formation enthalpies by 0.05 eV per atom and volumes by 1.5% on average. Its competing phases and elements may have used any of our builds. Put on one zero, their energies agreed within 0.13 meV per atom in nine of ten, but about one magnetic run in fifty ended in another state."}, "notes": ["A learned potential took the relaxation's first steps, and DFT finished it. No distortion of lower symmetry was looked for, except any that an order of spins or orbitals brings, so the crystal may be unstable against one.", "The hull is built from a list of measured and predicted phases of these elements, in the same method. Most of those were relaxed by a learned potential and then loosely by DFT, which in a few left the potential's cell as it was.", "The states at the Fermi level are averaged over about 0.1 eV.", "The formation energy is relative to fcc Ca, hcp Mg and hcp Zn."], "structure": {"cell": {"a": 6.059, "c": 14.666}, "sites": [["Ca", "6c", 0, 0, 0.3733], ["Mg", "9d", 0.5, 0, 0.5], ["Zn", "3a", 0, 0, 0]], "relaxed_in": "r²SCAN", "before_relaxation": {"source": "a calculated one from the Alexandria database", "space_group": "R-3m", "cell": {"a": 6.084, "c": 14.666}, "sites": [["Ca", "6c", 0, 0, 0.3736], ["Mg", "9d", 0.5, 0, 0.5], ["Zn", "3a", 0, 0, 0]]}}, "values": {"formation_energy_eV_per_atom": -0.144, "energy_above_hull_meV_per_atom": 34, "cohesive_energy_eV_per_atom": 1.94, "band_gap_eV": 0.0, "states_at_fermi_level_per_eV_per_atom": 0.62, "unenhanced_sommerfeld_coefficient_mJ_per_K2_per_mol_of_atoms": 1.45, "density_g_per_cm3": 2.33, "volume_Å3_per_atom": 25.9, "magnetic_order": "none", "dimensions_of_bonding": 3, "is_polar": false, "nearest_neighbours_Å": {"Mg–Zn": 3.01, "Ca–Mg": 3.5}, "neighbours": {"Ca": "9 Mg (3 at 3.50 and 6 at 3.55 Å), 3 Zn at 3.55 Å and 4 Ca (3 at 3.69 and 1 at 3.72 Å)", "Mg": "2 Zn at 3.01 Å, 4 Mg at 3.03 Å and 6 Ca (2 at 3.50 and 4 at 3.55 Å) [icosahedron]", "Zn": "6 Mg at 3.01 Å and 6 Ca at 3.55 Å [icosahedron]"}, "lowest_mixture_of_other_formulas": [{"formula": "CaMg2", "space_group": "P6_3/mmc", "share_of_atoms": 0.75, "formation_energy_eV_per_atom": -0.131, "structure_is_from": "the Materials Project"}, {"formula": "CaZn2", "space_group": "Imma", "share_of_atoms": 0.25, "formation_energy_eV_per_atom": -0.318, "structure_is_from": "the Materials Project"}], "energy_above_that_mixture_meV_per_atom": 34}, "notes_on_the_results": {"notes": ["Another structure of this formula, one from Alexandria in space group P6_3/mmc, lies 14 meV per atom below the crystal. That structure has a formation energy of −0.159 eV per atom and 25.7 Å³ per atom, and is listed with 12 atoms in its primitive cell. On its own mesh of k-points, that structure's gap is zero in r²SCAN.", "No lower state came from starting with parallel or opposed spins. The first, coarse run had moments, which died in the relaxation."]}, "run_times": {"relaxation_and_ground_state": ["The learned potential PET-MAD, first guess at the structure, which DFT may not use (6 atoms): 8 s on 4 vCPUs (AMD EPYC).", "r²SCAN single point, 8 runs: from 4 s (6 atoms, 6×6×6 k-mesh, light settings) to 12 s (12 atoms, 108 k-points, spin-polarised, light settings) on 4 vCPUs, summing to 73 s.", "r²SCAN single point, 2 runs (12 atoms, 108 k-points, spin-polarised, light settings): 9 to 17 s each on 16 vCPUs.", "r²SCAN relaxation, 2 runs (6 atoms, 6×6×6 k-mesh, spin-polarised): 9 s (5 steps) and 10 s (4 steps) on 16 vCPUs.", "r²SCAN single point with band energies (6 atoms, 7×7×7 k-mesh, bands at 162 k-points): 11 s on 4 vCPUs (AMD EPYC).", "Together these used 18 vCPU-minutes."]}}